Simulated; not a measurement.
{"formula": "Zr6PTe2", "space_group": "P-62m", "property": "Bader charges", "method": {"name": "r²SCAN, with Bader's analysis of the density", "program": "our DFT code", "known_error": "In our tests on over 100 crystals, our DFT code's and VASP's mean charges of an element differed by 0.01 e in the median, and by about 0.3 e at most, in perchlorates, where our DFT code's match a calculation with all the electrons."}, "notes": ["A Bader charge is not an oxidation state: in a salt it's usually smaller, and in an alloy it also counts how the atoms share the space.", "Our own script averages the atoms' charges, and gives any maximum of the density on a bond between two like atoms of a non-metal or metalloid to those atoms.", "Electrons between the atoms, as in an electride, count as an atom's unless the density has a maximum there.", "The values leave out spin–orbit coupling."], "values": {"mean_charges_e": {"Zr": 0.89, "P": -2.09, "Te": -1.64}, "mean_basin_volumes_Å3": {"Zr": 18.0, "P": 21.8, "Te": 30.4}}, "structure": {"cell": {"a": 7.654, "c": 3.759}, "sites": [["Zr", "3f", 0.3811, 0, 0], ["Zr", "3g", 0.7558, 0, 0.5], ["P", "1a", 0, 0, 0], ["Te", "2d", "1/3", "2/3", 0.5]], "relaxed_in": "r²SCAN", "starting_structure": "a calculated one from the Alexandria database"}, "ground_state": {"method": "r²SCAN", "program": "our DFT code", "energy_above_hull_meV_per_atom": 59, "magnetic_order": "none"}, "run_times": {"this_property": ["Our DFT code, r²SCAN single point with Bader charges (9 atoms, 637 k-points): 31 s on 4 vCPUs (AMD EPYC)."]}}